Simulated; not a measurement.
{"formula": "MgAg2", "space_group": "Cmcm", "property": "relaxed structure and formation energy", "method": {"name": "r²SCAN", "program": "dft", "known_error": "On alloys and other crystals with few anions or none in our tests, it missed measured formation enthalpies by 0.05 eV per atom and volumes by 1.5% on average. Its competing phases and elements may have used any of our builds. Put on one zero, their energies agreed within 0.13 meV per atom in nine of ten, but about one magnetic run in fifty ended in another state."}, "notes": ["A learned potential took the relaxation's first steps, and DFT finished it. No distortion of lower symmetry was looked for, except any that an order of spins or orbitals brings, so the crystal may be unstable against one.", "The hull is built from a list of measured and predicted phases of these elements, in the same method. Most of those were relaxed by a learned potential and then loosely by DFT, which in a few left the potential's cell as it was.", "In our tests the cohesive energies of 22 transition metals missed by 0.4 eV per atom on average, and a compound carries its elements' errors in proportion.", "The states at the Fermi level are averaged over about 0.1 eV.", "The formation energy is relative to hcp Mg and fcc Ag.", "The relaxed crystal is itself among the listed phases, one from the Materials Project."], "caution": "Some of these results are doubtful; see the notes after them.", "structure": {"cell": {"a": 8.9, "b": 4.949, "c": 4.818}, "sites": [["Mg", "4c", 0, 0.201, 0.25], ["Ag", "8g", 0.1662, 0.6902, 0.25]], "relaxed_in": "r²SCAN", "before_relaxation": {"source": "a calculated one from the Materials Project", "space_group": "Cmcm", "cell": {"a": 8.903, "b": 4.963, "c": 4.795}, "sites": [["Mg", "4c", 0, 0.1974, 0.25], ["Ag", "8g", 0.166, 0.6866, 0.25]]}}, "values": {"formation_energy_eV_per_atom": -0.144, "energy_above_hull_meV_per_atom": 13, "cohesive_energy_eV_per_atom": 2.63, "band_gap_eV": 0.0, "states_at_fermi_level_per_eV_per_atom": 0.3, "unenhanced_sommerfeld_coefficient_mJ_per_K2_per_mol_of_atoms": 0.7, "density_g_per_cm3": 7.51, "volume_Å3_per_atom": 17.68, "magnetic_order": "none", "dimensions_of_bonding": 3, "is_polar": false, "nearest_neighbours_Å": {"Mg–Ag": 2.84}, "neighbours": {"Mg": "10 Ag at 2.84 to 2.97 Å and 2 Mg at 3.12 Å [anticuboctahedron]", "Ag": "5 Mg at 2.84 to 2.97 Å and 7 Ag (4 at 2.89, 1 at 2.96 and 2 at 3.06 Å) [anticuboctahedron]"}, "lowest_mixture_of_other_formulas": [{"formula": "MgAg3", "space_group": "Cmcm", "share_of_atoms": 0.667, "formation_energy_eV_per_atom": -0.13, "structure_is_by_analogy": true}, {"formula": "MgAg", "space_group": "Pm-3m", "share_of_atoms": 0.333, "formation_energy_eV_per_atom": -0.211, "structure_is_from": "the Materials Project"}], "energy_above_that_mixture_meV_per_atom": 13}, "notes_on_the_results": {"notes": ["Another structure of this formula, one from the Materials Project in space group C2/m, lies 14 meV per atom above the crystal.", "Not all of this formula's structures in our list were calculated, and another may lie nearer to the crystal in energy than the one that is 14 meV per atom higher.", "No lower state came from starting with parallel spins."]}, "run_times": {"relaxation_and_ground_state": ["r²SCAN single point, 5 runs (6 atoms): from 8 s (96 k-points, spin-polarised) to 17 s (800 k-points) on 4 vCPUs (AMD EPYC), summing to 58 s.", "r²SCAN relaxation (6 atoms, 360 k-points, 5 steps): 16 s on 4 vCPUs (AMD EPYC).", "r²SCAN relaxation (6 atoms, 800 k-points, 6 steps): 11 s on 16 vCPUs (AMD EPYC).", "r²SCAN single point with band energies (6 atoms, 448 k-points, bands at 342 k-points): 7 s on 16 vCPUs (AMD EPYC).", "Together these used 9.7 vCPU-minutes."]}}